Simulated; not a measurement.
{"material": "amorphous SiO₂/largely crystalline HfO₂ with an oxide layer of 50% Nd and 50% W", "family": "dipole layers between amorphous silica and largely crystalline hafnia", "design": {"dopant": "W", "codopant": "Nd", "share": 50}, "added_cations_1e14_per_cm2": {"Nd": 3.63, "W": 3.63}, "method": "Learned potentials made this structure. NEP89 quenched the two films, and PET-MAD relaxed them, and then, with every mass set to 25 u, melted the middle of the stack at 5000 K, held it at 3200 K for 4.5 ps, cooled it to 1400 K in 9 ps and then to 100 K, and relaxed it. r²SCAN in our DFT code at 500 eV (PAW, Γ point, dipole correction) then relaxed it for up to 12 steps, towards 0.12 eV/Å. Atoms tagged 0 stayed where the potentials put them, and those tagged 2 moved as one body. The undoped stacks' and crystalline oxides' values were calculated beforehand in our DFT code, with the same PAW files. A threshold shift is the vacuum step of a blank, which is the same stack with a layer of HfO₂, less this stack's. The learned potential is poor for open 4f shells, so it melted La in place of Nd, and only the DFT relaxation tells the two apart. There Nd is trivalent, with its 4f electrons held in the core, so their levels are left out of the gap.", "check_against_measurements": "This method missed its check: for six elements, differences between mean shifts were 0.32 V off, where 0.25 was allowed and predicting no change gives 0.44. That supports a large change's direction, and not its size. The other quantities are unchecked. No measured shift was compared for Nd. No measured shift was compared for W.", "limits": "There is no silicon channel, gate metal or fixed charge, and the layer was put at the interface by hand. The potentials have no explicit long-range electrostatics. PET-MAD's energies favour large dipoles more than r²SCAN's do, so it probably exaggerates differences between layers. The slab's free faces can set its gap. The melt's height is fixed by an assumed volume for each oxide, which the added thickness mostly repeats.", "note": "This is one small glass. Its step scatters from glass to glass by 0.6 to 1.2 V, depending on the layer, so only the mean of many is a prediction. A state's shares are as our DFT code divides it among the atoms, and another division would give other shares.", "caution": "Some of these results are doubtful; see the notes after them.", "zero_of_the_shifts": "The blank only adds HfO₂ to HfO₂, which should shift nothing, yet its vacuum step lies 0.26 ± 0.05 V from that of the stack with no layer, for an unknown cause. So the zero of these shifts is unsure by about that much, and those from the blank were mostly more negative than the measured ones.", "threshold_shift_of_all_cells_V": {"mean": -0.322, "standard_error": 0.081, "cells": 128, "mean_from_the_stack_with_no_layer": -0.058}, "r2SCAN": {"vacuum_step_hafnia_less_silica_eV": -1.368, "slab_gap_eV": 2.799, "highest_filled_state_shares": {"O": 0.96, "Si": 0.0, "Hf": 0.03, "Nd": 0.0, "W": 0.01}, "lowest_empty_state_shares": {"O": 0.38, "Si": 0.0, "Hf": 0.04, "Nd": 0.01, "W": 0.56}, "threshold_shift_V": -0.157, "largest_force_left_eV_per_angstrom": 0.081, "dopants": {"Nd": {"effective_coordination_number": 5.65, "oxygen_bond_angstrom": 2.415, "share_of_its_oxygens_on_Si": 0.05, "share_of_its_oxygens_on_Hf": 0.71}, "W": {"effective_coordination_number": 4.63, "oxygen_bond_angstrom": 1.854, "share_of_its_oxygens_on_Si": 0.1, "share_of_its_oxygens_on_Hf": 0.6}}, "Si_O_Si_bridges": 46, "oxygens_on_one_Si": 4, "O_O_bonds": 0}, "structure_from_the_learned_potentials": {"cell_angstrom": [10.5, 10.5, 30.0], "elements": "O Si Si O O O Si O O O O Si O Si Si O Si Si O O O Si Si O O O O O O O O O Si O O O Si Si O O O Si O O O O Si O Si O Si O O O O Si O O Si Si O O Si Si O O Si O Si O O O Hf O O Hf O O Hf O O O Hf Hf Hf O O Hf O O Hf O O Hf O O O Hf O O O O O O Hf Hf O O O O O O O O O O O Hf Hf O O O O O O Hf Hf O O Hf O O Hf Hf Hf O O O O Hf O Hf Hf Hf Nd O O W O O O O O Nd O O O O Nd O W W W O Nd O O O O O", "tags": "11011110011110101111101110110111100101000000001100000110011111001001000012212211222112212211122211111112211121121222122111212212221122222111122111111111111111111111111111", "positions_angstrom": [[1.372, 2.458, 9.576], [1.536, 7.814, 9.17], [0.545, 3.571, 8.748], [0.076, 2.643, 11.917], [10.42, 4.503, 9.947], [7.838, 2.653, 11.868], [4.134, 2.559, 12.552], [4.433, 6.752, 5.161], [5.133, 9.379, 5.657], [7.316, 9.873, 9.458], [4.856, 5.484, 9.377], [9.952, 6.02, 10.194], [9.208, 0.91, 13.231], [8.955, 9.348, 6.797], [4.648, 9.946, 11.98], [5.259, 4.156, 5.217], [9.754, 8.268, 11.869], [6.979, 8.252, 13.421], [0.521, 8.973, 12.641], [4.859, 9.863, 10.35], [8.202, 6.031, 15.842], [8.358, 6.497, 8.051], [1.796, 9.546, 11.786], [5.312, 3.393, 11.807], [2.727, 2.932, 11.824], [4.256, 7.725, 7.598], [8.475, 6.348, 9.671], [10.119, 6.677, 11.668], [6.817, 6.023, 7.975], [4.522, 1.005, 12.311], [9.554, 8.961, 10.414], [5.86, 9.191, 12.724], [5.9, 0.158, 9.38], [9.848, 2.943, 7.773], [9.446, 10.3, 8.011], [9.615, 2.534, 15.663], [4.066, 5.213, 5.595], [1.469, 2.183, 11.187], [5.896, 3.523, 7.627], [5.955, 1.586, 5.702], [10.474, 4.151, 5.484], [6.244, 3.152, 6.081], [1.408, 8.662, 7.834], [2.59, 8.597, 5.594], [10.284, 9.016, 5.872], [8.441, 7.936, 7.371], [6.553, 2.917, 10.905], [9.213, 0.982, 10.444], [6.064, 0.06, 6.315], [7.864, 3.404, 5.895], [1.165, 8.214, 6.301], [2.559, 4.74, 5.147], [1.379, 4.453, 7.65], [6.159, 1.626, 10.007], [1.599, 0.608, 11.49], [1.242, 4.994, 6.099], [0.971, 6.608, 6.13], [2.645, 6.666, 9.319], [9.194, 1.812, 11.831], [8.899, 10.164, 9.553], [3.239, 9.26, 12.445], [6.989, 4.082, 9.89], [9.262, 3.897, 6.559], [3.867, 6.323, 8.388], [1.757, 8.799, 10.38], [5.434, 0.229, 7.815], [4.122, 8.143, 6.0], [0.225, 6.917, 9.112], [6.134, 4.733, 8.688], [9.126, 5.378, 7.201], [7.634, 10.082, 6.158], [3.843, 5.244, 7.194], [5.604, 5.242, 20.647], [5.51, 7.693, 23.036], [5.509, 10.416, 22.843], [8.579, 7.945, 16.297], [9.01, 7.692, 23.035], [7.262, 5.206, 24.797], [6.278, 5.487, 14.963], [0.859, 2.932, 17.74], [9.012, 10.416, 22.843], [0.259, 2.766, 24.847], [9.01, 3.913, 24.424], [8.959, 4.923, 20.641], [9.015, 10.386, 20.749], [3.759, 5.207, 24.798], [9.008, 2.442, 23.035], [3.493, 3.872, 17.835], [3.759, 8.015, 24.85], [7.259, 2.765, 24.853], [7.421, 7.728, 19.564], [9.443, 10.059, 15.99], [5.065, 3.96, 19.21], [9.011, 9.162, 24.426], [0.26, 8.014, 24.849], [0.261, 10.457, 24.8], [0.305, 1.146, 21.199], [0.142, 7.725, 19.595], [10.423, 7.602, 17.125], [7.233, 3.944, 20.684], [7.361, 6.369, 21.187], [1.695, 6.347, 19.215], [5.54, 6.945, 19.469], [0.259, 5.207, 24.798], [2.01, 3.912, 24.424], [3.52, 7.537, 19.071], [3.68, 6.024, 21.079], [1.134, 0.718, 14.967], [7.26, 10.455, 24.8], [1.576, 0.975, 19.092], [7.221, 8.25, 17.605], [9.012, 5.166, 22.84], [2.397, 3.568, 19.595], [2.011, 10.415, 22.843], [5.51, 5.167, 22.841], [5.51, 2.442, 23.037], [7.285, 1.119, 21.143], [5.51, 3.913, 24.424], [7.259, 6.578, 23.324], [0.291, 9.104, 21.083], [4.132, 5.539, 14.237], [0.162, 6.302, 21.2], [2.01, 2.441, 23.035], [9.08, 9.02, 19.245], [3.76, 2.766, 24.85], [3.76, 1.326, 23.326], [1.866, 5.062, 20.757], [7.26, 8.014, 24.851], [2.009, 5.166, 22.841], [2.01, 9.162, 24.425], [3.723, 5.989, 17.764], [9.264, 3.817, 18.815], [0.259, 6.577, 23.323], [5.511, 9.163, 24.426], [0.258, 1.326, 23.325], [2.009, 7.693, 23.033], [3.76, 10.456, 24.801], [3.83, 9.007, 20.545], [0.198, 3.7, 20.798], [2.036, 10.265, 20.688], [3.733, 0.993, 21.206], [7.259, 1.327, 23.326], [3.759, 6.578, 23.323], [5.402, 10.33, 20.753], [10.252, 4.851, 16.948], [8.997, 6.389, 19.181], [7.143, 9.131, 20.901], [5.325, 2.436, 15.543], [5.123, 0.717, 14.971], [2.396, 7.536, 15.424], [4.06, 2.859, 14.113], [5.21, 6.981, 15.963], [6.578, 3.517, 14.611], [1.632, 9.35, 16.714], [9.338, 1.301, 19.191], [6.686, 1.807, 16.669], [5.815, 0.308, 18.898], [6.639, 6.687, 13.413], [7.012, 2.381, 18.927], [3.747, 8.802, 17.537], [9.908, 0.965, 14.954], [0.358, 2.374, 19.378], [3.503, 6.181, 15.77], [7.268, 8.772, 14.942], [5.645, 9.842, 16.706], [1.736, 8.866, 19.032], [5.024, 4.316, 16.357], [3.998, 2.152, 16.939], [8.428, 8.485, 12.712], [2.212, 4.806, 16.291]]}, "structure_after_r2SCAN": {"cell_angstrom": [10.5, 10.5, 30.0], "elements": "O Si Si O O O Si O O O O Si O Si Si O Si Si O O O Si Si O O O O O O O O O Si O O O Si Si O O O Si O O O O Si O Si O Si O O O O Si O O Si Si O O Si Si O O Si O Si O O O Hf O O Hf O O Hf O O O Hf Hf Hf O O Hf O O Hf O O Hf O O O Hf O O O O O O Hf Hf O O O O O O O O O O O Hf Hf O O O O O O Hf Hf O O Hf O O Hf Hf Hf O O O O Hf O Hf Hf Hf Nd O O W O O O O O Nd O O O O Nd O W W W O Nd O O O O O", "tags": "11011110011110101111101110110111100101000000001100000110011111001001000012212211222112212211122211111112211121121222122111212212221122222111122111111111111111111111111111", "positions_angstrom": [[1.357, 2.444, 9.564], [1.552, 7.833, 9.178], [0.545, 3.571, 8.748], [0.068, 2.664, 11.907], [10.433, 4.521, 9.94], [7.829, 2.654, 11.873], [4.114, 2.624, 12.521], [4.433, 6.752, 5.161], [5.133, 9.379, 5.657], [7.304, 9.894, 9.459], [4.856, 5.481, 9.374], [9.957, 6.034, 10.205], [9.221, 0.9, 13.202], [8.955, 9.348, 6.797], [4.644, 10.017, 11.942], [5.259, 4.156, 5.217], [9.744, 8.278, 11.906], [6.938, 8.352, 13.424], [0.544, 8.974, 12.629], [4.806, 9.921, 10.312], [7.97, 6.174, 15.94], [8.358, 6.497, 8.051], [1.809, 9.566, 11.78], [5.312, 3.441, 11.789], [2.721, 2.979, 11.76], [4.256, 7.725, 7.598], [8.484, 6.352, 9.666], [10.1, 6.688, 11.683], [6.817, 6.023, 7.975], [4.501, 1.066, 12.302], [9.506, 8.978, 10.459], [5.929, 9.32, 12.615], [5.893, 0.184, 9.376], [9.848, 2.943, 7.773], [9.446, 10.3, 8.011], [9.477, 2.6, 15.601], [4.066, 5.213, 5.595], [1.459, 2.199, 11.178], [5.896, 3.523, 7.627], [5.955, 1.586, 5.702], [10.474, 4.151, 5.484], [6.244, 3.152, 6.081], [1.408, 8.662, 7.834], [2.59, 8.597, 5.594], [10.284, 9.016, 5.872], [8.441, 7.936, 7.371], [6.552, 2.935, 10.904], [9.216, 1.005, 10.424], [6.064, 0.06, 6.315], [7.864, 3.404, 5.895], [1.165, 8.214, 6.301], [2.559, 4.74, 5.147], [1.379, 4.453, 7.65], [6.152, 1.648, 10.006], [1.597, 0.633, 11.516], [1.242, 4.994, 6.099], [0.971, 6.608, 6.13], [2.654, 6.679, 9.326], [9.191, 1.824, 11.817], [8.889, 10.174, 9.557], [3.262, 9.295, 12.431], [7.006, 4.086, 9.879], [9.262, 3.897, 6.559], [3.867, 6.323, 8.388], [1.774, 8.855, 10.356], [5.434, 0.229, 7.815], [4.122, 8.143, 6.0], [0.233, 6.95, 9.144], [6.134, 4.733, 8.688], [9.126, 5.378, 7.201], [7.634, 10.082, 6.158], [3.843, 5.244, 7.194], [5.325, 5.369, 20.642], [5.212, 7.792, 23.034], [5.211, 10.515, 22.84], [8.333, 8.11, 16.366], [8.711, 7.791, 23.032], [6.963, 5.305, 24.795], [6.097, 5.653, 14.999], [0.518, 3.097, 17.754], [8.714, 10.515, 22.841], [-0.039, 2.865, 24.845], [8.711, 4.012, 24.422], [8.667, 5.042, 20.63], [8.722, 10.5, 20.752], [3.46, 5.306, 24.795], [8.71, 2.541, 23.032], [3.284, 4.031, 17.808], [3.461, 8.114, 24.847], [6.961, 2.864, 24.85], [7.135, 7.851, 19.57], [9.29, 10.145, 16.021], [4.88, 4.102, 19.164], [8.713, 9.262, 24.424], [-0.038, 8.114, 24.847], [-0.038, 10.556, 24.798], [-0.019, 1.246, 21.203], [-0.125, 7.844, 19.608], [10.188, 7.659, 17.139], [6.947, 4.07, 20.758], [7.083, 6.492, 21.175], [1.429, 6.485, 19.221], [5.257, 7.085, 19.478], [-0.04, 5.306, 24.795], [1.712, 4.012, 24.422], [3.257, 7.676, 19.027], [3.408, 6.127, 21.087], [1.042, 0.752, 15.083], [6.961, 10.554, 24.798], [1.288, 1.13, 19.113], [6.927, 8.435, 17.621], [8.713, 5.265, 22.838], [2.206, 3.754, 19.549], [1.712, 10.514, 22.84], [5.212, 5.266, 22.839], [5.212, 2.541, 23.035], [6.992, 1.236, 21.135], [5.212, 4.012, 24.422], [6.961, 6.677, 23.322], [0.023, 9.209, 21.086], [3.867, 5.678, 14.18], [-0.132, 6.403, 21.191], [1.712, 2.54, 23.032], [8.802, 9.136, 19.254], [3.462, 2.865, 24.848], [3.461, 1.425, 23.323], [1.606, 5.18, 20.734], [6.962, 8.114, 24.849], [1.711, 5.266, 22.839], [1.712, 9.262, 24.423], [3.493, 6.141, 17.754], [8.886, 3.946, 18.82], [-0.039, 6.676, 23.321], [5.212, 9.262, 24.424], [-0.04, 1.426, 23.322], [1.711, 7.792, 23.031], [3.461, 10.556, 24.798], [3.549, 9.133, 20.526], [-0.065, 3.806, 20.74], [1.755, 10.384, 20.68], [3.438, 1.111, 21.202], [6.961, 1.426, 23.324], [3.461, 6.677, 23.321], [5.112, 10.457, 20.743], [9.98, 5.072, 17.015], [8.716, 6.52, 19.159], [6.845, 9.245, 20.903], [5.192, 2.592, 15.567], [5.125, 0.871, 14.98], [2.145, 7.645, 15.387], [3.976, 2.955, 14.069], [4.952, 7.139, 15.928], [6.441, 3.706, 14.654], [1.357, 9.358, 16.689], [9.022, 1.412, 19.17], [6.514, 2.074, 16.76], [5.546, 0.442, 18.891], [6.502, 6.812, 13.433], [6.754, 2.516, 19.025], [3.5, 8.972, 17.513], [9.814, 1.024, 14.961], [0.031, 2.474, 19.351], [3.274, 6.291, 15.718], [7.102, 8.907, 14.954], [5.392, 9.985, 16.754], [1.452, 9.004, 19.005], [4.772, 4.525, 16.302], [3.806, 2.316, 16.892], [8.462, 8.466, 12.837], [1.951, 4.963, 16.314]]}, "notes_on_the_results": {"known_limit": "Where our DFT code holds a lanthanide's 4f shell in the core, it uses pslibrary's PAW files with an added f projector. That projector was set by agreement with VASP, so a repeat in VASP isn't wholly independent. "}, "run_times": ["melt and quench of 2 cells with the learned potential PET-MAD, 64 runs (170 atoms): 2,180 to 5,684 s each on 4 vCPUs (AMD EPYC, Intel Xeon).", "r²SCAN relaxation in our DFT code, 128 runs (170 atoms): 143 to 1,262 s each on 16 vCPUs (AMD EPYC, Intel Xeon).", "HSE06 single point in our DFT code, 4 runs (170 atoms): 430 to 771 s each on 16 vCPUs (AMD EPYC, Intel Xeon)."]}